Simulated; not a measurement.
{"material": "amorphous Al₀.₇P₀.₃O₁.₈ on GaN", "family": "amorphous insulators on GaN and silicon carbide", "design": {"channel": "GaN", "host": "Al", "guest": "P", "share": 0.3, "nitrogen": 0}, "what": "one periodic stack of amorphous Al₀.₇P₀.₃O₁.₈ and GaN(0001), with two interfaces", "formula": "Al31Ga120H18N120O88P13", "method": "Quenched from the melt with the learned potential PET-MAD, and partly relaxed in r²SCAN with the channel's inner planes held. The barriers use this stack's line-up, HSE06 edges for the channel, and dielectric-dependent PBE0 edges for the vibrating glass. The channel is two mirrored halves, whose backs are capped with hydrogen and face each other across a gap.", "check_against_measurements": {"summary": "Barriers for holes were compared with 18 photoemission values from three groups, mostly of simple oxides on GaN. A change of insulator within one group's values was 0.63 eV off, against 1.03 eV for predicting no change, but among the metal oxides alone it was hardly better than predicting no change. Barriers for electrons failed the same check (1.6 eV off, no better than no change), and oxynitrides, the interface's own dipole and the other properties are unchecked.", "properties": {"barrier for holes": {"bar": "missed, with an error in a change of 0.63 eV, where 0.5 was allowed and predicting no change gives 1.03", "least_change_taken_as_resolved": "0.65 eV"}}, "failed": {"barrier for electrons": "an error in a change of 1.63 eV, against a bar of 0.50 and 1.60 for predicting no change"}}, "caveats": ["The hybrid's gaps of these glasses can miss those of real films by about 2 eV either way. Silica's is 9.9 eV against a measured 8.9 (Afanas'ev and Stesmans, 2000), and MgO's barriers on GaN are 2.3 eV for holes and 0.1 for electrons, against a measured 1.2 and 2.8 (Supardan and colleagues, 2019)."], "caution": "Some of these results are doubtful; see the notes after them.", "against_photoemission": "This very pair wasn't compared. In the check's Al₂O₃ on GaN, the insulator's conduction edge over the channel's valence edge is 0.13 eV above the median of 3 series of measurements (whose values span 0.8 eV), and the barrier for holes is within 0.1 eV of the median of 2 series of measurements (whose values span 0.8 eV). This design may miss by another amount.", "quench_ps": 13.8, "barriers_ev": {"electrons": 2.625, "holes": 2.814}, "r2scan_gap_at_one_k_point_ev": 1.191, "largest_force_left_ev_angstrom": 0.073, "structure_from_learned_potential": {"lattice_angstrom": [[9.567, 5.524, 0.0], [-9.567, 5.524, 0.0], [0.0, 0.0, 49.204]], "sites_fractional": [["Ga", 0.0014, 0.5051, 0.5696], ["Ga", 0.1659, 0.834, 0.569], ["Ga", 0.007, 0.0041, 0.5678], ["Ga", 0.1523, 0.3285, 0.5702], ["Ga", 0.336, 0.6727, 0.5721], ["Ga", 0.334, 0.169, 0.5693], ["Ga", 0.4859, 0.4935, 0.572], ["Ga", 0.6673, 0.838, 0.5666], ["Ga", 0.496, 0.9972, 0.5668], ["Ga", 0.6681, 0.3269, 0.5722], ["Ga", 0.8288, 0.6755, 0.5733], ["Ga", 0.8313, 0.1661, 0.5652], ["N", 0.1717, 0.672, 0.5571], ["N", 0.3299, 0.0021, 0.556], ["N", 0.1716, 0.1743, 0.5562], ["N", 0.3234, 0.4988, 0.5585], ["N", 0.498, 0.832, 0.5553], ["N", 0.5043, 0.3367, 0.5588], ["N", 0.6579, 0.6614, 0.559], ["N", 0.8397, 0.0012, 0.5552], ["N", 0.661, 0.1644, 0.5552], ["N", 0.829, 0.5048, 0.5601], ["N", 0.9962, 0.83, 0.5569], ["N", 0.9952, 0.3367, 0.555], ["Ga", 0.1683, 0.6675, 0.5176], ["Ga", 0.3324, 0.0003, 0.5168], ["Ga", 0.1679, 0.1684, 0.5169], ["Ga", 0.3319, 0.5002, 0.5183], ["Ga", 0.4987, 0.8323, 0.5165], ["Ga", 0.5014, 0.3343, 0.5183], ["Ga", 0.6657, 0.6645, 0.5182], ["Ga", 0.8346, 0.0001, 0.5162], ["Ga", 0.6654, 0.167, 0.5163], ["Ga", 0.8324, 0.5007, 0.5188], ["Ga", 0.9991, 0.8319, 0.5173], ["Ga", 0.0006, 0.3347, 0.5164], ["N", 0.0, 0.5, 0.5044], ["N", 0.1667, 0.8333, 0.5044], ["N", 0.0, 0.0, 0.5044], ["N", 0.1667, 0.3333, 0.5044], ["N", 0.3333, 0.6667, 0.5044], ["N", 0.3333, 0.1667, 0.5044], ["N", 0.5, 0.5, 0.5044], ["N", 0.6667, 0.8333, 0.5044], ["N", 0.5, 0.0, 0.5044], ["N", 0.6667, 0.3333, 0.5044], ["N", 0.8333, 0.6667, 0.5044], ["N", 0.8333, 0.1667, 0.5044], ["Ga", 0.0, 0.5, 0.4647], ["Ga", 0.1667, 0.8333, 0.4647], ["Ga", 0.0, 0.0, 0.4647], ["Ga", 0.1667, 0.3333, 0.4647], ["Ga", 0.3333, 0.6667, 0.4647], ["Ga", 0.3333, 0.1667, 0.4647], ["Ga", 0.5, 0.5, 0.4647], ["Ga", 0.6667, 0.8333, 0.4647], ["Ga", 0.5, 0.0, 0.4647], ["Ga", 0.6667, 0.3333, 0.4647], ["Ga", 0.8333, 0.6667, 0.4647], ["Ga", 0.8333, 0.1667, 0.4647], ["N", 0.1667, 0.6667, 0.4517], ["N", 0.3333, 1.0, 0.4517], ["N", 0.1667, 0.1667, 0.4517], ["N", 0.3333, 0.5, 0.4517], ["N", 0.5, 0.8333, 0.4517], ["N", 0.5, 0.3333, 0.4517], ["N", 0.6667, 0.6667, 0.4517], ["N", 0.8333, 1.0, 0.4517], ["N", 0.6667, 0.1667, 0.4517], ["N", 0.8333, 0.5, 0.4517], ["N", 0.0, 0.8333, 0.4517], ["N", 1.0, 0.3333, 0.4517], ["Ga", 0.1667, 0.6667, 0.4119], ["Ga", 0.3333, 1.0, 0.4119], ["Ga", 0.1667, 0.1667, 0.4119], ["Ga", 0.3333, 0.5, 0.4119], ["Ga", 0.5, 0.8333, 0.4119], ["Ga", 0.5, 0.3333, 0.4119], ["Ga", 0.6667, 0.6667, 0.4119], ["Ga", 0.8333, 1.0, 0.4119], ["Ga", 0.6667, 0.1667, 0.4119], ["Ga", 0.8333, 0.5, 0.4119], ["Ga", 0.0, 0.8333, 0.4119], ["Ga", 1.0, 0.3333, 0.4119], ["N", 0.0, 0.5, 0.3989], ["N", 0.1667, 0.8333, 0.3989], ["N", 0.0, 0.0, 0.3989], ["N", 0.1667, 0.3333, 0.3989], ["N", 0.3333, 0.6667, 0.3989], ["N", 0.3333, 0.1667, 0.3989], ["N", 0.5, 0.5, 0.3989], ["N", 0.6667, 0.8333, 0.3989], ["N", 0.5, 0.0, 0.3989], ["N", 0.6667, 0.3333, 0.3989], ["N", 0.8333, 0.6667, 0.3989], ["N", 0.8333, 0.1667, 0.3989], ["Ga", 0.0, 0.5, 0.3591], ["Ga", 0.1667, 0.8333, 0.3591], ["Ga", 0.0, 0.0, 0.3591], ["Ga", 0.1667, 0.3333, 0.3591], ["Ga", 0.3333, 0.6667, 0.3591], ["Ga", 0.3333, 0.1667, 0.3591], ["Ga", 0.5, 0.5, 0.3591], ["Ga", 0.6667, 0.8333, 0.3591], ["Ga", 0.5, 0.0, 0.3591], ["Ga", 0.6667, 0.3333, 0.3591], ["Ga", 0.8333, 0.6667, 0.3591], ["Ga", 0.8333, 0.1667, 0.3591], ["N", 0.1667, 0.6667, 0.3461], ["N", 0.3333, 1.0, 0.3461], ["N", 0.1667, 0.1667, 0.3461], ["N", 0.3333, 0.5, 0.3461], ["N", 0.5, 0.8333, 0.3461], ["N", 0.5, 0.3333, 0.3461], ["N", 0.6667, 0.6667, 0.3461], ["N", 0.8333, 1.0, 0.3461], ["N", 0.6667, 0.1667, 0.3461], ["N", 0.8333, 0.5, 0.3461], ["N", 0.0, 0.8333, 0.3461], ["N", 1.0, 0.3333, 0.3461], ["H", 0.3333, 1.0, 0.3254], ["H", 0.1667, 0.1667, 0.3254], ["H", 0.3333, 0.5, 0.3254], ["H", 0.5, 0.8333, 0.3254], ["H", 0.6667, 0.6667, 0.3254], ["H", 0.6667, 0.1667, 0.3254], ["H", 0.8333, 0.5, 0.3254], ["H", 0.0, 0.8333, 0.3254], ["H", 1.0, 0.3333, 0.3254], ["Ga", 0.9918, 0.5007, 0.0001], ["Ga", 0.1615, 0.8368, 0.0005], ["Ga", 0.0009, 0.0011, 0.0026], ["Ga", 0.1664, 0.3349, 0.9972], ["Ga", 0.3249, 0.6718, 0.9999], ["Ga", 0.3464, 0.1617, 0.9995], ["Ga", 0.4952, 0.5046, 0.0004], ["Ga", 0.6565, 0.8424, 0.9976], ["Ga", 0.4933, 0.0158, 0.0007], ["Ga", 0.6483, 0.3193, 0.9945], ["Ga", 0.8251, 0.6622, 0.0016], ["Ga", 0.8347, 0.1719, 0.0017], ["N", 0.1562, 0.668, 0.0131], ["N", 0.3218, 0.9914, 0.016], ["N", 0.1735, 0.1685, 0.0115], ["N", 0.3272, 0.5035, 0.0122], ["N", 0.4961, 0.843, 0.0124], ["N", 0.4987, 0.3417, 0.0126], ["N", 0.6623, 0.6769, 0.0114], ["N", 0.8306, 0.9995, 0.0123], ["N", 0.6708, 0.1707, 0.0134], ["N", 0.8221, 0.494, 0.0132], ["N", 0.9927, 0.8309, 0.0134], ["N", 0.0022, 0.338, 0.0127], ["Ga", 0.1651, 0.667, 0.0525], ["Ga", 0.3321, 0.999, 0.0541], ["Ga", 0.1696, 0.1683, 0.0519], ["Ga", 0.332, 0.5, 0.052], ["Ga", 0.4998, 0.8351, 0.0522], ["Ga", 0.5014, 0.3346, 0.052], ["Ga", 0.666, 0.6684, 0.0521], ["Ga", 0.8319, 0.9992, 0.0526], ["Ga", 0.6672, 0.1684, 0.0525], ["Ga", 0.8311, 0.4976, 0.0521], ["Ga", 0.9997, 0.8325, 0.0531], ["Ga", 0.0012, 0.3347, 0.0524], ["N", 0.0, 0.5, 0.0658], ["N", 0.1667, 0.8333, 0.0658], ["N", 0.0, 0.0, 0.0658], ["N", 0.1667, 0.3333, 0.0658], ["N", 0.3333, 0.6667, 0.0658], ["N", 0.3333, 0.1667, 0.0658], ["N", 0.5, 0.5, 0.0658], ["N", 0.6667, 0.8333, 0.0658], ["N", 0.5, 0.0, 0.0658], ["N", 0.6667, 0.3333, 0.0658], ["N", 0.8333, 0.6667, 0.0658], ["N", 0.8333, 0.1667, 0.0658], ["Ga", 0.0, 0.5, 0.1056], ["Ga", 0.1667, 0.8333, 0.1056], ["Ga", 0.0, 0.0, 0.1056], ["Ga", 0.1667, 0.3333, 0.1056], ["Ga", 0.3333, 0.6667, 0.1056], ["Ga", 0.3333, 0.1667, 0.1056], ["Ga", 0.5, 0.5, 0.1056], ["Ga", 0.6667, 0.8333, 0.1056], ["Ga", 0.5, 0.0, 0.1056], ["Ga", 0.6667, 0.3333, 0.1056], ["Ga", 0.8333, 0.6667, 0.1056], ["Ga", 0.8333, 0.1667, 0.1056], ["N", 0.1667, 0.6667, 0.1186], ["N", 0.3333, 1.0, 0.1186], ["N", 0.1667, 0.1667, 0.1186], ["N", 0.3333, 0.5, 0.1186], ["N", 0.5, 0.8333, 0.1186], ["N", 0.5, 0.3333, 0.1186], ["N", 0.6667, 0.6667, 0.1186], ["N", 0.8333, 1.0, 0.1186], ["N", 0.6667, 0.1667, 0.1186], ["N", 0.8333, 0.5, 0.1186], ["N", 0.0, 0.8333, 0.1186], ["N", 1.0, 0.3333, 0.1186], ["Ga", 0.1667, 0.6667, 0.1584], ["Ga", 0.3333, 1.0, 0.1584], ["Ga", 0.1667, 0.1667, 0.1584], ["Ga", 0.3333, 0.5, 0.1584], ["Ga", 0.5, 0.8333, 0.1584], ["Ga", 0.5, 0.3333, 0.1584], ["Ga", 0.6667, 0.6667, 0.1584], ["Ga", 0.8333, 1.0, 0.1584], ["Ga", 0.6667, 0.1667, 0.1584], ["Ga", 0.8333, 0.5, 0.1584], ["Ga", 0.0, 0.8333, 0.1584], ["Ga", 1.0, 0.3333, 0.1584], ["N", 0.0, 0.5, 0.1714], ["N", 0.1667, 0.8333, 0.1714], ["N", 0.0, 0.0, 0.1714], ["N", 0.1667, 0.3333, 0.1714], ["N", 0.3333, 0.6667, 0.1714], ["N", 0.3333, 0.1667, 0.1714], ["N", 0.5, 0.5, 0.1714], ["N", 0.6667, 0.8333, 0.1714], ["N", 0.5, 0.0, 0.1714], ["N", 0.6667, 0.3333, 0.1714], ["N", 0.8333, 0.6667, 0.1714], ["N", 0.8333, 0.1667, 0.1714], ["Ga", 0.0, 0.5, 0.2111], ["Ga", 0.1667, 0.8333, 0.2111], ["Ga", 0.0, 0.0, 0.2111], ["Ga", 0.1667, 0.3333, 0.2111], ["Ga", 0.3333, 0.6667, 0.2111], ["Ga", 0.3333, 0.1667, 0.2111], ["Ga", 0.5, 0.5, 0.2111], ["Ga", 0.6667, 0.8333, 0.2111], ["Ga", 0.5, 0.0, 0.2111], ["Ga", 0.6667, 0.3333, 0.2111], ["Ga", 0.8333, 0.6667, 0.2111], ["Ga", 0.8333, 0.1667, 0.2111], ["N", 0.1667, 0.6667, 0.2241], ["N", 0.3333, 1.0, 0.2241], ["N", 0.1667, 0.1667, 0.2241], ["N", 0.3333, 0.5, 0.2241], ["N", 0.5, 0.8333, 0.2241], ["N", 0.5, 0.3333, 0.2241], ["N", 0.6667, 0.6667, 0.2241], ["N", 0.8333, 1.0, 0.2241], ["N", 0.6667, 0.1667, 0.2241], ["N", 0.8333, 0.5, 0.2241], ["N", 0.0, 0.8333, 0.2241], ["N", 1.0, 0.3333, 0.2241], ["H", 0.3333, 1.0, 0.2449], ["H", 0.1667, 0.1667, 0.2449], ["H", 0.3333, 0.5, 0.2449], ["H", 0.5, 0.8333, 0.2449], ["H", 0.6667, 0.6667, 0.2449], ["H", 0.6667, 0.1667, 0.2449], ["H", 0.8333, 0.5, 0.2449], ["H", 0.0, 0.8333, 0.2449], ["H", 1.0, 0.3333, 0.2449], ["Al", 0.6197, 0.3617, 0.7997], ["O", 0.9083, 0.0007, 0.6415], ["Al", 0.9923, 0.1598, 0.9492], ["O", 0.0087, 0.841, 0.9287], ["Al", 0.0196, 0.9706, 0.7967], ["O", 0.4379, 0.6189, 0.924], ["O", 0.0639, 0.06, 0.8287], ["O", 0.6357, 0.0604, 0.6381], ["O", 0.1718, 0.3538, 0.7864], ["O", 0.3174, 0.3464, 0.6962], ["O", 0.5149, 0.9938, 0.6893], ["Al", 0.4384, 0.9774, 0.8437], ["O", 0.6959, 0.2859, 0.7438], ["Al", 0.0604, 0.1345, 0.6271], ["O", 0.6782, 0.5035, 0.7745], ["O", 0.1715, 0.8575, 0.6069], ["O", 0.968, 0.0594, 0.7757], ["P", 0.4778, 0.0171, 0.9088], ["Al", 0.5073, 0.7085, 0.748], ["O", 0.8416, 0.6511, 0.9642], ["O", 0.4839, 0.1496, 0.9769], ["Al", 0.7671, 0.853, 0.7209], ["O", 0.4555, 0.2275, 0.7834], ["O", 0.718, 0.973, 0.8719], ["P", 0.0984, 0.9663, 0.9457], ["O", 0.3617, 0.8126, 0.831], ["Al", 0.3355, 0.3833, 0.7308], ["O", 0.8404, 0.156, 0.9641], ["O", 0.9954, 0.1254, 0.8724], ["O", 0.9042, 0.2758, 0.7614], ["O", 0.6722, 0.872, 0.6025], ["O", 0.8514, 0.0825, 0.8293], ["O", 0.2008, 0.034, 0.7873], ["O", 0.3778, 0.5393, 0.7439], ["O", 0.6326, 0.0852, 0.9174], ["O", 0.5986, 0.7609, 0.7071], ["O", 0.2748, 0.9162, 0.6968], ["O", 0.0686, 0.0191, 0.6032], ["O", 0.0572, 0.2312, 0.6859], ["Al", 0.0266, 0.3884, 0.625], ["O", 0.67, 0.2727, 0.609], ["O", 0.0744, 0.2745, 0.6055], ["O", 0.5164, 0.3528, 0.6564], ["O", 0.654, 0.6076, 0.9226], ["Al", 0.8364, 0.7073, 0.9163], ["O", 0.4084, 0.8658, 0.9187], ["O", 0.5776, 0.3706, 0.8322], ["O", 0.4614, 0.014, 0.8777], ["O", 0.1119, 0.0439, 0.7031], ["P", 0.5037, 0.5299, 0.9325], ["O", 0.3841, 0.9741, 0.7819], ["O", 0.8056, 0.1498, 0.6013], ["O", 0.1777, 0.4531, 0.6448], ["Al", 0.3516, 0.5432, 0.6291], ["O", 0.8661, 0.7861, 0.7051], ["O", 0.3165, 0.539, 0.8207], ["O", 0.9794, 0.5213, 0.9624], ["O", 0.498, 0.5167, 0.9634], ["Al", 0.4109, 0.2642, 0.8441], ["O", 0.2246, 0.2367, 0.6444], ["O", 0.9982, 0.0058, 0.963], ["P", 0.751, 0.2317, 0.7669], ["O", 0.3389, 0.2146, 0.875], ["P", 0.8979, 0.678, 0.7197], ["Al", 0.3855, 0.8337, 0.7057], ["Al", 0.4996, 0.6965, 0.6771], ["Al", 0.5409, 0.8774, 0.623], ["O", 0.3145, 0.7081, 0.9652], ["O", 0.1865, 0.9419, 0.9664], ["O", 0.6645, 0.0712, 0.7671], ["Al", 0.4702, 0.3369, 0.6899], ["O", 0.3753, 0.0381, 0.6527], ["O", 0.6161, 0.8743, 0.9572], ["P", 0.4108, 0.0405, 0.6827], ["P", 0.6959, 0.9775, 0.8417], ["O", 0.4471, 0.8354, 0.738], ["O", 0.8617, 0.2955, 0.6413], ["O", 0.8398, 0.8159, 0.8907], ["O", 0.6957, 0.7612, 0.7527], ["O", 0.4152, 0.4449, 0.6085], ["O", 0.1312, 0.2394, 0.7345], ["O", 0.4484, 0.9482, 0.6032], ["Al", 0.4405, 0.7276, 0.8175], ["Al", 0.3356, 0.9971, 0.6187], ["O", 0.917, 0.7096, 0.7498], ["O", 0.5024, 0.3855, 0.7263], ["P", 0.8502, 0.5243, 0.9515], ["Al", 0.721, 0.0375, 0.9404], ["Al", 0.398, 0.3016, 0.6305], ["O", 0.1367, 0.3037, 0.9609], ["O", 0.0356, 0.5167, 0.6049], ["Al", 0.8588, 0.9766, 0.8907], ["O", 0.4237, 0.3833, 0.9201], ["O", 0.3514, 0.7075, 0.6829], ["Al", 0.6591, 0.4224, 0.7416], ["O", 0.7763, 0.5293, 0.7156], ["O", 0.3756, 0.0862, 0.8262], ["P", 0.7376, 0.1943, 0.6234], ["O", 0.3903, 0.6913, 0.6095], ["O", 0.4851, 0.7679, 0.7826], ["O", 0.8654, 0.5601, 0.9211], ["O", 0.8916, 0.0383, 0.7178], ["Al", 0.4391, 0.759, 0.9413], ["O", 0.3139, 0.3114, 0.8213], ["O", 0.8734, 0.062, 0.9218], ["O", 0.1787, 0.0995, 0.9281], ["Al", 0.0936, 0.8823, 0.6897], ["Al", 0.4976, 0.9238, 0.7696], ["P", 0.0039, 0.1398, 0.8422], ["O", 0.3663, 0.1631, 0.6068], ["Al", 0.2245, 0.3609, 0.6691], ["Al", 0.7661, 0.8522, 0.6295], ["O", 0.4417, 0.1711, 0.6973], ["Al", 0.7884, 0.6973, 0.7738], ["O", 0.7358, 0.2963, 0.7934], ["O", 0.8926, 0.799, 0.799], ["O", 0.4151, 0.5307, 0.6607], ["P", 0.3507, 0.0808, 0.794], ["P", 0.2315, 0.3827, 0.8152], ["O", 0.6257, 0.8314, 0.8291], ["Al", 0.031, 0.2256, 0.7665], ["O", 0.0338, 0.7128, 0.7056], ["O", 0.0668, 0.8706, 0.6558], ["O", 0.8463, 0.7538, 0.6109], ["O", 0.7166, 0.3877, 0.9588], ["Al", 0.3443, 0.2076, 0.9099], ["O", 0.6177, 0.0525, 0.8333], ["O", 0.6058, 0.7978, 0.6488], ["O", 0.4165, 0.1032, 0.9195], ["Al", 0.0253, 0.862, 0.6227], ["O", 0.0906, 0.3019, 0.8344], ["P", 0.0451, 0.1336, 0.7091]]}, "structure_after_r2scan": {"lattice_angstrom": [[9.567, 5.524, 0.0], [-9.567, 5.524, 0.0], [0.0, 0.0, 49.204]], "sites_fractional": [["Ga", 0.0052, 0.5035, 0.5703], ["Ga", 0.1677, 0.8318, 0.569], ["Ga", 0.0098, 0.0025, 0.5684], ["Ga", 0.1548, 0.3266, 0.5706], ["Ga", 0.3386, 0.6708, 0.5726], ["Ga", 0.3368, 0.1667, 0.5698], ["Ga", 0.4885, 0.491, 0.572], ["Ga", 0.6697, 0.8366, 0.5671], ["Ga", 0.4982, 0.9948, 0.567], ["Ga", 0.6713, 0.3256, 0.5725], ["Ga", 0.8308, 0.6741, 0.5735], ["Ga", 0.8333, 0.1643, 0.5655], ["N", 0.1741, 0.6704, 0.5572], ["N", 0.3324, 0.0003, 0.5562], ["N", 0.1741, 0.1724, 0.5566], ["N", 0.326, 0.4972, 0.5587], ["N", 0.5004, 0.83, 0.5555], ["N", 0.5067, 0.3342, 0.5589], ["N", 0.6603, 0.6604, 0.5592], ["N", 0.8422, 0.0, 0.5555], ["N", 0.6633, 0.1629, 0.5555], ["N", 0.8325, 0.5036, 0.5605], ["N", 0.9983, 0.8289, 0.5571], ["N", 0.9976, 0.3347, 0.5553], ["Ga", 0.1686, 0.6673, 0.5177], ["Ga", 0.3327, 0.0002, 0.5169], ["Ga", 0.1682, 0.1684, 0.5172], ["Ga", 0.3319, 0.5, 0.5184], ["Ga", 0.4989, 0.832, 0.5166], ["Ga", 0.5016, 0.3338, 0.5183], ["Ga", 0.6659, 0.6646, 0.5182], ["Ga", 0.835, 0.0, 0.5164], ["Ga", 0.6657, 0.1668, 0.5165], ["Ga", 0.8331, 0.5008, 0.5189], ["Ga", 0.9993, 0.8319, 0.5174], ["Ga", 0.0009, 0.3345, 0.5166], ["N", 0.0, 0.5, 0.5044], ["N", 0.1667, 0.8333, 0.5044], ["N", 0.0, 0.0, 0.5044], ["N", 0.1667, 0.3333, 0.5044], ["N", 0.3333, 0.6667, 0.5044], ["N", 0.3333, 0.1667, 0.5044], ["N", 0.5, 0.5, 0.5044], ["N", 0.6667, 0.8333, 0.5044], ["N", 0.5, 0.0, 0.5044], ["N", 0.6667, 0.3333, 0.5044], ["N", 0.8333, 0.6667, 0.5044], ["N", 0.8333, 0.1667, 0.5044], ["Ga", 0.0, 0.5, 0.4647], ["Ga", 0.1667, 0.8333, 0.4647], ["Ga", 0.0, 0.0, 0.4647], ["Ga", 0.1667, 0.3333, 0.4647], ["Ga", 0.3333, 0.6667, 0.4647], ["Ga", 0.3333, 0.1667, 0.4647], ["Ga", 0.5, 0.5, 0.4647], ["Ga", 0.6667, 0.8333, 0.4647], ["Ga", 0.5, 0.0, 0.4647], ["Ga", 0.6667, 0.3333, 0.4647], ["Ga", 0.8333, 0.6667, 0.4647], ["Ga", 0.8333, 0.1667, 0.4647], ["N", 0.1667, 0.6667, 0.4517], ["N", 0.3333, 1.0, 0.4517], ["N", 0.1667, 0.1667, 0.4517], ["N", 0.3333, 0.5, 0.4517], ["N", 0.5, 0.8333, 0.4517], ["N", 0.5, 0.3333, 0.4517], ["N", 0.6667, 0.6667, 0.4517], ["N", 0.8333, 1.0, 0.4517], ["N", 0.6667, 0.1667, 0.4517], ["N", 0.8333, 0.5, 0.4517], ["N", 0.0, 0.8333, 0.4517], ["N", 1.0, 0.3333, 0.4517], ["Ga", 0.1667, 0.6667, 0.4119], ["Ga", 0.3333, 1.0, 0.4119], ["Ga", 0.1667, 0.1667, 0.4119], ["Ga", 0.3333, 0.5, 0.4119], ["Ga", 0.5, 0.8333, 0.4119], ["Ga", 0.5, 0.3333, 0.4119], ["Ga", 0.6667, 0.6667, 0.4119], ["Ga", 0.8333, 1.0, 0.4119], ["Ga", 0.6667, 0.1667, 0.4119], ["Ga", 0.8333, 0.5, 0.4119], ["Ga", 0.0, 0.8333, 0.4119], ["Ga", 1.0, 0.3333, 0.4119], ["N", 0.0, 0.5, 0.3989], ["N", 0.1667, 0.8333, 0.3989], ["N", 0.0, 0.0, 0.3989], ["N", 0.1667, 0.3333, 0.3989], ["N", 0.3333, 0.6667, 0.3989], ["N", 0.3333, 0.1667, 0.3989], ["N", 0.5, 0.5, 0.3989], ["N", 0.6667, 0.8333, 0.3989], ["N", 0.5, 0.0, 0.3989], ["N", 0.6667, 0.3333, 0.3989], ["N", 0.8333, 0.6667, 0.3989], ["N", 0.8333, 0.1667, 0.3989], ["Ga", 0.0, 0.5, 0.3591], ["Ga", 0.1667, 0.8333, 0.3591], ["Ga", 0.0, 0.0, 0.3591], ["Ga", 0.1667, 0.3333, 0.3591], ["Ga", 0.3333, 0.6667, 0.3591], ["Ga", 0.3333, 0.1667, 0.3591], ["Ga", 0.5, 0.5, 0.3591], ["Ga", 0.6667, 0.8333, 0.3591], ["Ga", 0.5, 0.0, 0.3591], ["Ga", 0.6667, 0.3333, 0.3591], ["Ga", 0.8333, 0.6667, 0.3591], ["Ga", 0.8333, 0.1667, 0.3591], ["N", 0.1667, 0.6667, 0.3461], ["N", 0.3333, 1.0, 0.3461], ["N", 0.1667, 0.1667, 0.3461], ["N", 0.3333, 0.5, 0.3461], ["N", 0.5, 0.8333, 0.3461], ["N", 0.5, 0.3333, 0.3461], ["N", 0.6667, 0.6667, 0.3461], ["N", 0.8333, 1.0, 0.3461], ["N", 0.6667, 0.1667, 0.3461], ["N", 0.8333, 0.5, 0.3461], ["N", 0.0, 0.8333, 0.3461], ["N", 1.0, 0.3333, 0.3461], ["H", 0.3333, 1.0, 0.3254], ["H", 0.1667, 0.1667, 0.3254], ["H", 0.3333, 0.5, 0.3254], ["H", 0.5, 0.8333, 0.3254], ["H", 0.6667, 0.6667, 0.3254], ["H", 0.6667, 0.1667, 0.3254], ["H", 0.8333, 0.5, 0.3254], ["H", 0.0, 0.8333, 0.3254], ["H", 1.0, 0.3333, 0.3254], ["Ga", 0.9951, 0.4992, 0.0011], ["Ga", 0.1639, 0.8356, 0.0013], ["Ga", 0.0031, 0.999, 0.003], ["Ga", 0.1687, 0.333, 0.9976], ["Ga", 0.3283, 0.6699, 0.0001], ["Ga", 0.3484, 0.1613, 0.0002], ["Ga", 0.4978, 0.503, 0.0007], ["Ga", 0.6593, 0.8395, 0.9978], ["Ga", 0.4952, 0.015, 0.0009], ["Ga", 0.6506, 0.3176, 0.9949], ["Ga", 0.8273, 0.6597, 0.0017], ["Ga", 0.8371, 0.1697, 0.0015], ["N", 0.1605, 0.6675, 0.0132], ["N", 0.3243, 0.9909, 0.0164], ["N", 0.1751, 0.1666, 0.0119], ["N", 0.3301, 0.5015, 0.0124], ["N", 0.4987, 0.8425, 0.0122], ["N", 0.5016, 0.3408, 0.013], ["N", 0.6651, 0.6749, 0.0117], ["N", 0.833, 0.9978, 0.0124], ["N", 0.6736, 0.1693, 0.0134], ["N", 0.8247, 0.4925, 0.0135], ["N", 0.9944, 0.8289, 0.0135], ["N", 0.0042, 0.3357, 0.0128], ["Ga", 0.1658, 0.6671, 0.0527], ["Ga", 0.3325, 0.999, 0.0543], ["Ga", 0.1698, 0.1682, 0.052], ["Ga", 0.3323, 0.4995, 0.0521], ["Ga", 0.5001, 0.8353, 0.0521], ["Ga", 0.5017, 0.3346, 0.0523], ["Ga", 0.6665, 0.6684, 0.0522], ["Ga", 0.832, 0.999, 0.0526], ["Ga", 0.6677, 0.1684, 0.0525], ["Ga", 0.8313, 0.4976, 0.0523], ["Ga", 0.9997, 0.8322, 0.0532], ["Ga", 0.0012, 0.3342, 0.0524], ["N", 0.0, 0.5, 0.0658], ["N", 0.1667, 0.8333, 0.0658], ["N", 0.0, 0.0, 0.0658], ["N", 0.1667, 0.3333, 0.0658], ["N", 0.3333, 0.6667, 0.0658], ["N", 0.3333, 0.1667, 0.0658], ["N", 0.5, 0.5, 0.0658], ["N", 0.6667, 0.8333, 0.0658], ["N", 0.5, 0.0, 0.0658], ["N", 0.6667, 0.3333, 0.0658], ["N", 0.8333, 0.6667, 0.0658], ["N", 0.8333, 0.1667, 0.0658], ["Ga", 0.0, 0.5, 0.1056], ["Ga", 0.1667, 0.8333, 0.1056], ["Ga", 0.0, 0.0, 0.1056], ["Ga", 0.1667, 0.3333, 0.1056], ["Ga", 0.3333, 0.6667, 0.1056], ["Ga", 0.3333, 0.1667, 0.1056], ["Ga", 0.5, 0.5, 0.1056], ["Ga", 0.6667, 0.8333, 0.1056], ["Ga", 0.5, 0.0, 0.1056], ["Ga", 0.6667, 0.3333, 0.1056], ["Ga", 0.8333, 0.6667, 0.1056], ["Ga", 0.8333, 0.1667, 0.1056], ["N", 0.1667, 0.6667, 0.1186], ["N", 0.3333, 1.0, 0.1186], ["N", 0.1667, 0.1667, 0.1186], ["N", 0.3333, 0.5, 0.1186], ["N", 0.5, 0.8333, 0.1186], ["N", 0.5, 0.3333, 0.1186], ["N", 0.6667, 0.6667, 0.1186], ["N", 0.8333, 1.0, 0.1186], ["N", 0.6667, 0.1667, 0.1186], ["N", 0.8333, 0.5, 0.1186], ["N", 0.0, 0.8333, 0.1186], ["N", 1.0, 0.3333, 0.1186], ["Ga", 0.1667, 0.6667, 0.1584], ["Ga", 0.3333, 1.0, 0.1584], ["Ga", 0.1667, 0.1667, 0.1584], ["Ga", 0.3333, 0.5, 0.1584], ["Ga", 0.5, 0.8333, 0.1584], ["Ga", 0.5, 0.3333, 0.1584], ["Ga", 0.6667, 0.6667, 0.1584], ["Ga", 0.8333, 1.0, 0.1584], ["Ga", 0.6667, 0.1667, 0.1584], ["Ga", 0.8333, 0.5, 0.1584], ["Ga", 0.0, 0.8333, 0.1584], ["Ga", 1.0, 0.3333, 0.1584], ["N", 0.0, 0.5, 0.1714], ["N", 0.1667, 0.8333, 0.1714], ["N", 0.0, 0.0, 0.1714], ["N", 0.1667, 0.3333, 0.1714], ["N", 0.3333, 0.6667, 0.1714], ["N", 0.3333, 0.1667, 0.1714], ["N", 0.5, 0.5, 0.1714], ["N", 0.6667, 0.8333, 0.1714], ["N", 0.5, 0.0, 0.1714], ["N", 0.6667, 0.3333, 0.1714], ["N", 0.8333, 0.6667, 0.1714], ["N", 0.8333, 0.1667, 0.1714], ["Ga", 0.0, 0.5, 0.2111], ["Ga", 0.1667, 0.8333, 0.2111], ["Ga", 0.0, 0.0, 0.2111], ["Ga", 0.1667, 0.3333, 0.2111], ["Ga", 0.3333, 0.6667, 0.2111], ["Ga", 0.3333, 0.1667, 0.2111], ["Ga", 0.5, 0.5, 0.2111], ["Ga", 0.6667, 0.8333, 0.2111], ["Ga", 0.5, 0.0, 0.2111], ["Ga", 0.6667, 0.3333, 0.2111], ["Ga", 0.8333, 0.6667, 0.2111], ["Ga", 0.8333, 0.1667, 0.2111], ["N", 0.1667, 0.6667, 0.2241], ["N", 0.3333, 1.0, 0.2241], ["N", 0.1667, 0.1667, 0.2241], ["N", 0.3333, 0.5, 0.2241], ["N", 0.5, 0.8333, 0.2241], ["N", 0.5, 0.3333, 0.2241], ["N", 0.6667, 0.6667, 0.2241], ["N", 0.8333, 1.0, 0.2241], ["N", 0.6667, 0.1667, 0.2241], ["N", 0.8333, 0.5, 0.2241], ["N", 0.0, 0.8333, 0.2241], ["N", 1.0, 0.3333, 0.2241], ["H", 0.3333, 1.0, 0.2449], ["H", 0.1667, 0.1667, 0.2449], ["H", 0.3333, 0.5, 0.2449], ["H", 0.5, 0.8333, 0.2449], ["H", 0.6667, 0.6667, 0.2449], ["H", 0.6667, 0.1667, 0.2449], ["H", 0.8333, 0.5, 0.2449], ["H", 0.0, 0.8333, 0.2449], ["H", 1.0, 0.3333, 0.2449], ["Al", 0.6347, 0.3413, 0.8], ["O", 0.9154, 0.0006, 0.6423], ["Al", 0.9992, 0.154, 0.9492], ["O", 0.0112, 0.8354, 0.9288], ["Al", 0.0342, 0.9464, 0.7968], ["O", 0.4488, 0.6083, 0.9231], ["O", 0.0751, 0.0339, 0.8291], ["O", 0.6441, 0.0626, 0.6385], ["O", 0.1872, 0.3281, 0.7863], ["O", 0.3356, 0.3438, 0.6964], ["O", 0.5164, 0.969, 0.6895], ["Al", 0.4483, 0.954, 0.8441], ["O", 0.7179, 0.272, 0.7439], ["Al", 0.0685, 0.1319, 0.6276], ["O", 0.6913, 0.4821, 0.7745], ["O", 0.1751, 0.8519, 0.6069], ["O", 0.9833, 0.0354, 0.7758], ["P", 0.4862, 0.0043, 0.9086], ["Al", 0.5238, 0.69, 0.7493], ["O", 0.8479, 0.6454, 0.9644], ["O", 0.4845, 0.1491, 0.9774], ["Al", 0.784, 0.8384, 0.7212], ["O", 0.4707, 0.2055, 0.7841], ["O", 0.7269, 0.959, 0.8726], ["P", 0.1037, 0.9591, 0.9459], ["O", 0.3719, 0.7866, 0.833], ["Al", 0.3503, 0.3656, 0.7315], ["O", 0.8455, 0.1472, 0.964], ["O", 0.0067, 0.1047, 0.8723], ["O", 0.9209, 0.2545, 0.7625], ["O", 0.6794, 0.8739, 0.603], ["O", 0.8606, 0.0529, 0.8295], ["O", 0.216, 0.0112, 0.7879], ["O", 0.3989, 0.5192, 0.7464], ["O", 0.6405, 0.0756, 0.9177], ["O", 0.619, 0.7454, 0.7066], ["O", 0.2781, 0.8948, 0.6982], ["O", 0.0739, 0.0148, 0.6038], ["O", 0.0732, 0.2234, 0.687], ["Al", 0.0354, 0.3875, 0.6261], ["O", 0.6785, 0.2754, 0.6095], ["O", 0.0838, 0.2739, 0.6065], ["O", 0.5232, 0.3374, 0.6564], ["O", 0.662, 0.5907, 0.9218], ["Al", 0.8441, 0.6952, 0.9155], ["O", 0.418, 0.8534, 0.9185], ["O", 0.5927, 0.3496, 0.8325], ["O", 0.4733, 0.0032, 0.8775], ["O", 0.1284, 0.032, 0.7024], ["P", 0.5137, 0.5202, 0.9327], ["O", 0.4005, 0.9516, 0.784], ["O", 0.8162, 0.1539, 0.6018], ["O", 0.186, 0.4488, 0.6462], ["Al", 0.3577, 0.5384, 0.629], ["O", 0.8917, 0.7768, 0.7065], ["O", 0.3249, 0.5136, 0.8212], ["O", 0.9855, 0.5155, 0.9635], ["O", 0.5158, 0.5231, 0.9638], ["Al", 0.4272, 0.246, 0.845], ["O", 0.2338, 0.2321, 0.6448], ["O", 0.0061, 0.0014, 0.9633], ["P", 0.7681, 0.2137, 0.7672], ["O", 0.356, 0.2074, 0.876], ["P", 0.9103, 0.6556, 0.7196], ["Al", 0.3918, 0.8136, 0.7077], ["Al", 0.5122, 0.6862, 0.6774], ["Al", 0.5488, 0.8784, 0.6235], ["O", 0.3212, 0.6897, 0.9648], ["O", 0.1891, 0.931, 0.9665], ["O", 0.6791, 0.0535, 0.7673], ["Al", 0.4782, 0.3168, 0.69], ["O", 0.3725, 0.0075, 0.6531], ["O", 0.6221, 0.865, 0.9574], ["P", 0.4115, 0.0152, 0.6828], ["P", 0.7047, 0.9528, 0.8423], ["O", 0.4633, 0.8169, 0.7393], ["O", 0.8687, 0.2972, 0.6421], ["O", 0.8466, 0.8013, 0.8897], ["O", 0.7132, 0.7429, 0.7529], ["O", 0.4214, 0.4401, 0.6085], ["O", 0.1486, 0.2211, 0.7349], ["O", 0.4558, 0.9463, 0.6036], ["Al", 0.4501, 0.703, 0.8187], ["Al", 0.3394, 0.9905, 0.6187], ["O", 0.9316, 0.6823, 0.7499], ["O", 0.5099, 0.3561, 0.7269], ["P", 0.8577, 0.5188, 0.952], ["Al", 0.7285, 0.0267, 0.9403], ["Al", 0.4067, 0.2987, 0.6306], ["O", 0.1411, 0.2978, 0.9615], ["O", 0.047, 0.5151, 0.6053], ["Al", 0.8684, 0.9627, 0.8912], ["O", 0.4295, 0.3683, 0.9231], ["O", 0.3587, 0.6807, 0.687], ["Al", 0.6699, 0.4004, 0.7416], ["O", 0.7804, 0.513, 0.7151], ["O", 0.3878, 0.0656, 0.8271], ["P", 0.7461, 0.1966, 0.6238], ["O", 0.3957, 0.6879, 0.61], ["O", 0.5024, 0.7492, 0.784], ["O", 0.8771, 0.553, 0.9216], ["O", 0.9084, 0.0243, 0.7181], ["Al", 0.447, 0.7454, 0.9411], ["O", 0.3265, 0.2883, 0.8221], ["O", 0.8809, 0.0499, 0.9219], ["O", 0.1883, 0.0921, 0.9286], ["Al", 0.0934, 0.8607, 0.6901], ["Al", 0.5149, 0.9047, 0.7709], ["P", 0.0138, 0.114, 0.8419], ["O", 0.3718, 0.1576, 0.6074], ["Al", 0.2385, 0.3577, 0.6698], ["Al", 0.7731, 0.8528, 0.6299], ["O", 0.4472, 0.1493, 0.6965], ["Al", 0.8042, 0.6751, 0.7738], ["O", 0.7515, 0.277, 0.7936], ["O", 0.9087, 0.7743, 0.7992], ["O", 0.4281, 0.5241, 0.6596], ["P", 0.3658, 0.0597, 0.7949], ["P", 0.2435, 0.3579, 0.8153], ["O", 0.6341, 0.8034, 0.8314], ["Al", 0.0458, 0.2015, 0.7665], ["O", 0.0421, 0.6858, 0.7046], ["O", 0.0655, 0.8544, 0.6562], ["O", 0.8498, 0.7519, 0.6113], ["O", 0.7238, 0.3825, 0.9593], ["Al", 0.3545, 0.1964, 0.9107], ["O", 0.6264, 0.026, 0.8328], ["O", 0.6117, 0.7976, 0.6493], ["O", 0.4215, 0.0865, 0.9197], ["Al", 0.0296, 0.8552, 0.623], ["O", 0.1001, 0.2758, 0.8337], ["P", 0.0612, 0.1205, 0.709]]}, "definitions": "The barrier for holes is the channel's valence edge less the insulator's, and that for electrons is the insulator's conduction edge less the channel's. By our own rule, the glass's valence edge passes over one filled level for every 20 anions, which in oxides usually puts it 0.2 to 0.7 eV under the highest, and with nitrogen can put it further. Its conduction edge passes over up to as many empty levels that are spread over fewer than ten atoms.", "notes_on_the_results": {"known_limit": "Against 12 measured cases on GaN and SiC, ten of this method's conduction edges were within about 0.8 eV, as often high as low. MgO's was about 3 eV too low, and that of an oxide of Al and Ti 1.5 eV too high. So a change in the barrier for electrons between insulators was no better than predicting none. "}, "run_times": ["r²SCAN and HSE06 on the channel's crystal (4 atoms): 11 s on 16 vCPUs (Intel Xeon).", "melt, quench and vibrations of the glass with PET-MAD, 6 runs (112 atoms): 2,508 to 2,716 s each on 4 vCPUs (AMD EPYC).", "r²SCAN relaxation of the glass in the DFT code, 6 runs (112 atoms): 93 to 296 s each on 16 vCPUs (AMD EPYC, Intel Xeon).", "levels of the glass in the DFT code, once with HSE06 and twice with dielectric-dependent PBE0, 6 runs (112 atoms): 156 to 320 s each on 16 vCPUs (AMD EPYC).", "melt and quench of the insulator on the channel with PET-MAD, 10 runs (300 atoms): 800 to 1,832 s each on 16 vCPUs (AMD EPYC, Intel Xeon).", "r²SCAN relaxation of the stack in the DFT code, 10 runs (390 atoms): 252 to 470 s each on 16 vCPUs (AMD EPYC, Intel Xeon)."]}